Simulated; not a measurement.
{"formula": "Rb2KNpS4", "space_group": "P2/m", "property": "altermagnetism and spin splitting", "method": {"name": "r²SCAN+rVV10", "program": "dft", "known_error": "Its classing of a given order agreed with a second analysis for all 137 antiferromagnets in our tests, so it is as sure as the calculated order and structure."}, "notes": ["The values leave out spin–orbit coupling.", "The remaining notes are on the crystal's structure and ground state.", "A partly filled 5f shell has several states in r²SCAN, and a calculation can end in one that is up to 0.1 eV per atom above the lowest, with another gap and another ranking of the magnetic orders.", "The moments on neptunium are the spins alone, without the orbital moment, which opposes the spin and is usually as large or larger. The real moments on neptunium, and their order, may be quite different, or they may vanish.", "r²SCAN puts the filled 5f levels of neptunium too high and the empty ones too low, so the real gap may be much wider than r²SCAN's.", "With spin–orbit coupling a gap in r²SCAN+rVV10 is usually too narrow, so it needn't be nearer the real one than the gap without.", "r²SCAN+rVV10 can choose the wrong magnetic order, or give one to a crystal that really has none."], "structure": {"cell": {"a": 7.573, "b": 4.174, "c": 7.884, "beta": 108.25}, "sites": [["Rb", "1a", 0, 0, 0], ["Rb", "1e", 0.5, 0.5, 0], ["K", "1f", 0, 0.5, 0.5], ["Np", "1g", 0.5, 0, 0.5], ["S", "2m", 0.2937, 0, 0.6941], ["S", "2n", 0.2996, 0.5, 0.305]], "relaxed_in": "r²SCAN+rVV10", "starting_structure": "a calculated one from the Alexandria database"}, "values": {"is_altermagnet": false, "largest_spin_moment_within_a_sphere_μB": 2.38}, "ground_state": {"method": "r²SCAN+rVV10", "program": "dft", "energy_above_hull_meV_per_atom": 61, "magnetic_order": "antiferromagnetic"}, "notes_on_the_results": {"notes": ["In the calculated order, spins are parallel out to 4.17 Å, and opposed in all of the Np–Np pairs at 7.57 Å and in all at 7.88 Å. The real crystal's pattern can be another.", "It isn't an altermagnet, since a translation takes one spin's atoms to the other's, which makes the two spins' bands the same at every k-point. None of the orders that were searched is one."]}}